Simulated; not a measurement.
{"formula": "AgIn3P2Se2", "space_group": "P-4m2", "property": "pair of antisites", "of": {"defect": "Ag and In on each other's sites", "charge": 0}, "method": {"name": "r²SCAN+rVV10 supercell, relaxed in a fixed cell", "program": "dft", "known_error": "It wasn't checked against measurement; in our tests larger cells changed it by up to 0.52 eV, and may change it by more where the two atoms aren't neighbours or leave their sites."}, "notes": ["Two nearby atoms of unlike elements, from among Ag and In, were exchanged in a supercell of 64 atoms that repeats every 11.8 Å, and all atoms were relaxed in the fixed cell.", "Only the neutral defect was calculated, though in a crystal with a gap a charged one may cost less.", "An element's sites are numbered in the order in which the structure lists them.", "The remaining notes are on the crystal's structure and ground state.", "r²SCAN+rVV10 puts Cu's and Ag's filled d levels too high, so such a compound's gap is typically 0.6 to 1.1 eV too narrow, and can close."], "structure": {"cell": {"a": 4.175, "c": 12.172}, "sites": [["Ag", "1a", 0, 0, 0], ["In", "1d", 0, 0, 0.5], ["In", "2f", 0.5, 0.5, 0.2597], ["P", "2g", 0, 0.5, 0.3795], ["Se", "2g", 0, 0.5, 0.8686]], "relaxed_in": "r²SCAN+rVV10", "starting_structure": "a calculated one, made by putting other elements into a structure from the Materials Project or the Crystallography Open Database and relaxing it with the learned potential PET-OMat"}, "values": {"energy_to_exchange_two_nearby_atoms_eV": 0.66}, "ground_state": {"method": "r²SCAN+rVV10", "program": "dft", "energy_above_hull_meV_per_atom": 12, "magnetic_order": "none"}, "notes_on_the_results": {"notes": ["The cheapest pair is Ag–In1 (6.09 Å), whose exchange takes 0.66 eV.", "The mean distance to the atoms that were nearest to each site goes from 2.63 to 2.63 Å with In on Ag's site (4 Se) and from 2.55 to 2.46 Å with Ag on In1's site (4 P).", "The crystal's gap in r²SCAN+rVV10 is 0.44 eV, and the swap leaves no level deep in it, and no free electrons or holes.", "A learned potential (PET-OMat) gave DFT its first guesses, and found no other low minimum by pushing the atoms around this pair, leaving aside any in which it goes back. Also relaxed: Ag–In2 (4.33 Å), 0.03 eV higher."]}, "run_times": {"this_property": ["The learned potential PET-OMat, relaxations of a supercell with an antisite pair (64 atoms, 2 defect positions): 31 s on 16 vCPUs (AMD EPYC).", "r²SCAN+rVV10 relaxation in a fixed cell, 3 runs (64 atoms, 8 k-points): from 27 s to 55 s (both of those: 4 steps) on 16 vCPUs (AMD EPYC), summing to 1.9 min.", "r²SCAN+rVV10 single point, 6 runs (64 atoms): from 36 s (8 k-points, spin-polarised) to 2.2 min (36 k-points) on 16 vCPUs (AMD EPYC), summing to 7.3 min.", "r²SCAN+rVV10 single point, 2 runs (8 atoms): 10 s (64 k-points) and 18 s (288 k-points) on 4 vCPUs (AMD EPYC).", "Together these used 2.6 vCPU-hours.", "Its runs, timed or not, include those on the perfect crystal."]}}